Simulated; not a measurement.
{"subject": "Diffusion of one Ge adatom on Zn(0001)", "series": ["Adatoms on Zn(0001), in which the adatom changes", "Ge adatoms on metals' close-packed faces, in which the substrate's metal changes"], "substrate": "The cell has Zn₆₄ and one adatom, in 10.38 × 10.38 Å at 60°, and is 22.8 Å high. It was cut from the hcp crystal (a = 2.594 Å in r²SCAN+rVV10, and r²SCAN+rVV10's c/a of 1.881), with close-packed rows along x, and its lowest 32 atoms are held. The clean slab was relaxed in each semilocal method, also from one random shake, which found nothing lower by over 0.02 eV. No other reconstruction was tried, whatever the real face does.", "method": {"r²SCAN+rVV10": "Plane-wave PAW in the DFT code, with a cutoff of 450 eV (the middle of a smooth one), 3 × 3 k-points centred on Γ, Gaussian smearing of 0.15 eV extrapolated to zero, and a dipole correction. Sites and saddles were run without spin, unless a test of each found a lower magnetic state. Each site and saddle is converged to 0.03 eV/Å on DFT's own forces, and each saddle's DFT curvature along its path is negative or nearly zero, unless a doubt says otherwise. Forces had an SCF tolerance of 1e-6 eV an atom, which is looser than the default. Each energy had the default, and the program's search for lower electronic states.", "PBEsol": "Converged in the same way at its own lattice constant (+0.1%), with a cutoff of 420 eV. Its points began at r²SCAN+rVV10's, and it had no search of its own for other sites or paths.", "RPBE": "Converged in the same way at its own lattice constant (+3.2%), with a cutoff of 420 eV. Its points began at r²SCAN+rVV10's, and it had no search of its own for other sites or paths.", "search": "The learned potential PET-MAD-S v1.6.0 and then PET-OMAD-S v1.0.0, corrected to this case's 14 r²SCAN+rVV10 points, proposed the structures. From 6 unlike places it found 1 site and traced 2 paths between sites, and 2 exchanges with one surface atom, of which DFT followed the lowest if it came within about 0.6 eV of the hops. Every energy here is DFT's, but which sites a saddle joins, and the stability of each point in other directions, rest on that corrected potential. An exchange that DFT didn't follow can still end far below the adatom's lowest site.", "left_out": "The energies have no zero-point or thermal part, and no spin–orbit coupling. The cell is neutral, and the surface has no defects but those named."}, "known_errors": ["Against 87 measured barriers on flat faces, mostly of metals, r²SCAN+rVV10's median error is 26% (0.08 eV), more often too high than too low, which misses our mark of 20%. Between cases that share an adatom or a substrate and differ by over 0.1 eV, it has the right order in 169 of 186 pairs, with a mean error of 47% of the mean difference. The measurements have errors too, and those of different laboratories sometimes differ severalfold. On the 67 that all three have, the median errors are 25% in r²SCAN+rVV10, 26% in PBEsol and 19% in RPBE.", "Against 26 measured adsorption energies of metal atoms, nearly all on metals, r²SCAN+rVV10's median error is 26% (0.53 eV; always guessing the measured median gives 15%), and it binds too strongly in 21. That misses our mark of 10%.", "A harder search from other starts, begun on another potential, was made for 24 random cases of this sort. It changed none of 31 barriers by over 0.03 eV, and 2 more had a value in only one of the searches. Rearranged structures are only met by chance, and it met one over 0.1 eV below the usual search's lowest in 1 of those cases. In one its lowest site was 1.6 eV (20%) higher.", "In 15 random cases on flat metals, two more layers with a finer k-mesh and more vacuum changed barriers by a mean of 0.01 eV (2% of their mean size) and at most 0.03 eV, and adsorption energies by a mean of 0.04 eV (1% or less of their mean size) and at most 0.14 eV. In 1 case the larger cell gave no barrier. In one more the two cells' lowest sites were unlike structures, 2.8 eV apart.", "In 11 random cases on flat metals, a wider cell changed barriers by a mean of 0.01 eV (3% of their mean size) and at most 0.07 eV, and adsorption energies by a mean of 0.04 eV (1% of their mean size) and at most 0.11 eV. In one more the two cells' lowest sites were unlike structures, 1.1 eV apart."], "meanings": "An adsorption energy is from the clean slab and the free atom, and is negative where the atom binds. A barrier for hopping is the highest saddle on the lowest route that was found from the adatom's lowest site to a copy of it, less that site's energy. A structure counts as rearranged, and not as a site, if an atom of the slab has left its place, or if the adatom lies over 2 Å below where it would touch the slab from above (by covalent radii).", "energies_eV": {"barrier for hopping, in the easiest direction": {"r²SCAN+rVV10": 0.115, "PBEsol": 0.109, "RPBE": 0.082}, "adsorption energy": {"r²SCAN+rVV10": -2.92, "PBEsol": -3.146, "RPBE": -2.392}}, "agreement_between_methods": ["The barrier for hopping spans 0.033 eV among these 3 methods, or 32% of their mean size.", "The adsorption energy spans 0.754 eV among these 3 methods, or 27% of their mean size.", "They agree on the sign of each energy that more than one of them gives."], "rates_per_second": {"about": "At 25, 100, 250 and 400 °C, for crossing one copy of that saddle from the site that its barrier counts from, by transition-state theory with no tunnelling or recrossing. Every method takes r²SCAN+rVV10's prefactors, which treat the adatom alone, on a held slab, as a quantum harmonic oscillator. The prefactors haven't been checked against measurements, and an error of 0.1 eV in a barrier changes a rate 49-fold at 25 °C and 5.6-fold at 400 °C.", "hopping, in the easiest direction": {"prefactor": "2.7e12, 2.7e12, 2.7e12, 2.7e12 (from vibrations of 2.8, 3.0 and 5.2 THz at the site, and 3.1 and 5.2 THz across the saddle)", "note": "The barrier is under 3 kT from 100 °C in RPBE, and from 250 °C in r²SCAN+rVV10 and PBEsol. The motion is then no longer by separate hops, and the rate is only a scale.", "r²SCAN+rVV10": "3.1e10, 7.6e10, 2.1e11, 3.7e11", "PBEsol": "3.9e10, 9.2e10, 2.4e11, 4.1e11", "RPBE": "1.1e11, 2.1e11, 4.4e11, 6.6e11", "fastest_over_slowest": "3.6, 2.8, 2.1, 1.8"}}, "routes_in_r²SCAN+rVV10": {"barrier for hopping, in the easiest direction": "Routes of this height span the whole plane. On the corrected potential one of them has 2 moves, of 1.4 and 1.2 Å, and advances by (-1.3, -2.2) Å."}, "sites_and_saddles_in_r²SCAN+rVV10": {"lowest site": {"place": "a bridge", "nearest_neighbours_A": "2 Zn at 2.50, 1 Zn at 2.57, 1 Zn at 2.66", "height_over_the_clean_slab's_outermost_atom_A": 1.93, "most_displaced_atom_of_the_slab": "Zn, by 0.52 Å", "adatom's_Bader_charge_e": -0.19, "adatom's_Hirshfeld_moment_muB": 0.0, "change_in_the_work_function_eV": 0.38, "atoms_around_the_adatom_A": "Ge 0.00 0.00 0.00; Zn 0.75 -1.20 -2.06; Zn -0.66 1.25 -2.06; Zn -1.87 -1.08 -1.40; Zn 1.92 1.10 -1.47; Zn -3.22 1.16 -1.93; Zn -0.60 -3.38 -1.92; Zn 0.71 3.43 -1.96; Zn 3.33 -1.11 -1.96"}, "saddle of the hop": {"energy_over_the_lowest_site_eV": 0.115, "place": "0.6 Å from an fcc hollow (above no atom of the second layer)", "nearest_neighbours_A": "1 Zn at 2.46, 2 Zn at 2.53", "height_over_the_clean_slab's_outermost_atom_A": 1.9, "most_displaced_atom_of_the_slab": "Zn, by 0.36 Å", "adatom's_Bader_charge_e": -0.14, "adatom's_Hirshfeld_moment_muB": 0.0, "change_in_the_work_function_eV": 0.34, "adatom's_rough_share_of_the_motion_along_the_path": 0.55, "atoms_around_the_adatom_A": "Ge 0.00 0.00 0.00; Zn -0.85 0.50 -2.25; Zn 1.93 0.42 -1.58; Zn 0.61 -1.87 -1.59; Zn -2.00 -1.77 -1.69; Zn 0.54 2.63 -1.69; Zn -3.39 0.45 -1.96; Zn -2.08 2.72 -1.96; Zn 3.19 -1.84 -1.94"}}, "clean_surface": {"work_function_eV": {"r²SCAN+rVV10": 3.97, "PBEsol": 3.94, "RPBE": 3.68}, "top_layer's_d_band_centre_from_the_Fermi_level_eV": {"r²SCAN+rVV10": {"Zn": -7.55}}}, "free_atom": {"moment_muB": {"r²SCAN+rVV10": 2.0, "PBEsol": 2.0, "RPBE": 2.0}}, "run_times": ["r²SCAN+rVV10 relaxation of a bulk metal in the DFT code (2 atoms): 10 s on 8 vCPUs (AMD EPYC).", "r²SCAN+rVV10 relaxation of a clean slab (64 atoms): 138 s on 16 vCPUs (AMD EPYC).", "search for sites and paths on the learned potential PET-MAD-S v1.6.0 (65 atoms): 460 s on 8 vCPUs (AMD EPYC).", "r²SCAN+rVV10 single points that steer the search in the DFT code, 3 runs (65 atoms): 8 to 15 s each on one H100.", "search for sites and paths on the learned potential PET-OMAD-S v1.0.0, corrected to the DFT points so far, 3 runs (65 atoms): 57 to 250 s each on 8 vCPUs (AMD EPYC, Intel Xeon).", "r²SCAN+rVV10 points that settle a minimum, and its search for lower states, in the DFT code (65 atoms): 22 s on one H100.", "r²SCAN+rVV10 points that settle a saddle, and its search for lower states, in the DFT code, 2 runs (65 atoms): 28 to 38 s each on one H100.", "r²SCAN+rVV10 single point of a clean slab, with the search for lower states, in the DFT code (64 atoms): 156 s on 16 vCPUs (AMD EPYC).", "r²SCAN+rVV10 states of a free atom in the DFT code (1 atoms): 199 s on 8 vCPUs (Intel Xeon).", "r²SCAN+rVV10 single points for the adatom's vibrations in the DFT code, 2 runs (65 atoms): 16 to 21 s each on one H100.", "PBEsol relaxation of a bulk metal in the DFT code (2 atoms): 8 s on 8 vCPUs (AMD EPYC).", "PBEsol relaxation of a clean slab, 2 runs (64 atoms): 14 to 156 s each on 16 vCPUs (AMD EPYC).", "PBEsol single point of a clean slab, with the search for lower states, in the DFT code (64 atoms): 84 s on 16 vCPUs (AMD EPYC).", "PBEsol states of a free atom in the DFT code (1 atoms): 44 s on 8 vCPUs (Intel Xeon).", "PBEsol points that settle a minimum, and its search for lower states, in the DFT code (65 atoms): 19 s on one H100.", "PBEsol points that settle a saddle, and its search for lower states, in the DFT code, 2 runs (65 atoms): 22 to 28 s each on one H100.", "RPBE relaxation of a bulk metal in the DFT code (2 atoms): 8 s on 8 vCPUs (AMD EPYC).", "RPBE relaxation of a clean slab, 2 runs (64 atoms): 20 to 102 s each on 16 vCPUs (AMD EPYC, Intel Xeon).", "RPBE single point of a clean slab, with the search for lower states, in the DFT code (64 atoms): 134 s on 16 vCPUs (Intel Xeon).", "RPBE states of a free atom in the DFT code (1 atoms): 73 s on 8 vCPUs (AMD EPYC 9755).", "RPBE points that settle a minimum, and its search for lower states, in the DFT code (65 atoms): 36 s on one H100.", "RPBE points that settle a saddle, and its search for lower states, in the DFT code, 2 runs (65 atoms): 28 to 39 s each on one H100."]}